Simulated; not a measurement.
{"formula": "Zr3N4", "space_group": "I-43d", "property": "point defect", "of": {"defect": "Nb on Zr's site"}, "method": {"name": "HSE06 supercell at one k-point, with the atoms held where r²SCAN left them after a search in PBEsol, and corrected for its size", "program": "VASP 6.6.1, with our DFT code for the band gap and the permittivities, and pydefect 0.10.1 for the correction", "known_error": "Twenty donors' levels were 0.13 eV from measured ones on average, but the eight deeper than 0.1 eV were 0.3 off and the worst 1.2."}, "notes": ["Only the nearest neighbours are listed, so longer bonds may be left out.", "A shallow level's depth isn't the hybrid's own, since the model takes its mass and permittivity from the study in r²SCAN.", "The remaining notes are on the crystal's structure and ground state.", "The measured crystal that matches it was made under high pressure, and may be only metastable at normal pressure.", "A real form can lie above another if it is made at high pressure or temperature. DFT can also misrank two forms, as r²SCAN puts rutile above anatase, and hcp Co above bcc."], "caution": "The crystal's structure or ground state is in some doubt; see the notes after the results.", "values": {"host_band_gap_eV": 1.56, "stable_charges": [1, 0], "transition_levels": [{"charges": "+1/0", "above_valence_band_eV": 1.56, "below_conduction_band_eV": 0.0, "kind": "shallow donor"}]}, "structure": {"cell": {"a": 6.776}, "sites": [["Zr", "12a", 0.375, 0, 0.25], ["N", "16c", 0.0647, 0.0647, 0.0647]], "relaxed_in": "r²SCAN", "starting_structure": "a measured one from the Crystallography Open Database"}, "ground_state": {"method": "r²SCAN", "program": "our DFT code", "energy_above_hull_meV_per_atom": 61, "magnetic_order": "none"}, "notes_on_the_results": {"notes": ["Charges from +1 to −3 were calculated, in a supercell of 56 atoms whose images lie 9.6 Å apart. There, at one mean-value k-point, away from Γ, VASP relaxed 18 defect structures with PBEsol, and then, with r²SCAN, the best at each charge that the defect held. A relaxation stops, often at its first step in the second functional, once it is predicted to gain under 4 meV more in the first or 8 meV in the second, and that gain is counted. One that runs out of steps may have up to 50 meV left. The size correction (after Kumagai and Oba) uses a static permittivity of 44.", "VASP then ran HSE06 on two of the defect's structures and on the perfect cell, with the atoms held. Those are the states that were stable in r²SCAN or might become so, and the hybrid hasn't tested any other charge. The valence-band top is the perfect cell's highest level, moved by r²SCAN's step from its k-point to the true top, and the gap of 1.6 eV is HSE06's by our DFT code.", "As the Fermi level rises through the gap, the defect's charge goes from +1 to 0. (+1/0) is shallow: no deeper state of its electron was found, and a hydrogen-like model with a calculated band mass of 0.43 free-electron masses binds it by under 0.01 eV. No negative state was found to be stable in the gap.", "Counting from the valence-band top, the study from r²SCAN's energies, in the same gap, has (+1/0) shallow, under 0.01 eV from the conduction-band bottom by a hydrogen-like model.", "At a charge of +1, it has 8 N at 2.14 to 2.46 Å, where Zr had 8 N at 2.22 to 2.49 Å.", "Where Nb has a partly filled d or f shell, its levels are less sure, since its structures and spins are r²SCAN's, and a hybrid too can misplace such a shell. At a charge of −1 the extra electrons spread widely from each of the search's usual starting structures that settled in PBEsol, whose conduction band lies too low. So four distorted starting structures were relaxed again at a k-point where that band lies 0.39 eV higher. The lowest structure that kept those electrons localised was relaxed in r²SCAN at the usual k-point, and kept them there too.", "The remaining notes are on the crystal's structure and ground state.", "The crystal lies 61 meV per atom above another structure of this formula, one from the Materials Project in space group Pnma.", "At its size, the gap in r²SCAN is typically 20 to 40% too narrow, by our tests, and can be under half the real one."]}, "run_times": {"this_property": ["Our DFT code, r²SCAN single point (14 atoms, 4×4×4 k-mesh): 8 s on 4 vCPUs (AMD EPYC).", "Our DFT code, HSE06 single point with band energies (14 atoms, 5×5×5 k-mesh, bands at 1 k-point): 42 s on 16 vCPUs (AMD EPYC).", "Our DFT code, r²SCAN single point with band energies (14 atoms, 5×5×5 k-mesh, bands at 4 k-points): 7 s on 4 vCPUs (AMD EPYC).", "Our DFT code, r²SCAN DFPT Γ-point phonons, permittivity and Born charges with their ground state (14 atoms, 6×6×6 k-mesh, further k-points of its own for the field's response): 42 s on 16 vCPUs (AMD EPYC).", "pydefect, finite-size charge corrections, 21 runs: 2 to 3 s each on 4 vCPUs, summing to 53 s.", "Its runs, timed or not, include those on the perfect crystal, and the semilocal search for the defect's structures."]}}